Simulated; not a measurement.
{"formula": "YZr4N4", "space_group": "I4/m", "property": "phonon-limited electrical resistivity", "method": {"name": "Harmonic phonons and their coupling to the electrons by linear response in r²SCAN, without spin–orbit coupling, and then the Boltzmann equation, whose result our own script scales to the converged plasma energy", "program": "dft", "known_error": "In our tests it gave 0.35 to 1.6 times the measured resistivities of 37 compounds, and typically 0.85 times."}, "notes": ["The mesh of phonons stands for a supercell 14 Å wide. The electrons' smearing of 0.4 eV, with which the phonons were calculated, can hide a weak charge-density wave. For the sums over the Fermi surface, the phonons and their coupling were interpolated onto a much denser mesh.", "The resistivity that is given without an axis is the inverse of the conductivity's mean over directions, the mean free path is a mean too, and the plasma energy a root mean square.", "In our tests on 20 superconductors, λ in r²SCAN was typically 1.5 times the value inferred from experiment."], "caution": "Some of these results are doubtful; see the notes after them.", "structure": {"cell": {"a": 7.426, "c": 4.574}, "sites": [["Y", "2a", 0, 0, 0], ["Zr", "8h", 0.1847, 0.3888, 0], ["N", "8h", 0.1014, 0.6922, 0]], "relaxed_in": "r²SCAN", "starting_structure": "a calculated one from the Alexandria database"}, "values": {"resistivity_300K_microohm_cm": 32, "resistivity_by_axis_300K_microohm_cm": {"a": 38, "c": 25}, "resistivity_rise_300K_percent_per_K": 0.44, "resistivity_77K_microohm_cm": 2.5, "resistivity_of_8nm_wire_along_best_of_three_axes_300K_microohm_cm": 39, "current_weighted_mean_free_path_300K_nm": 5.8, "drude_lifetime_300K_fs": 8.8, "electronic_thermal_conductivity_by_wiedemann_franz_300K_W_per_m_K": 23, "plasma_energy_eV": 4.1, "plasma_energy_by_axis_eV": {"a": 3.7, "c": 4.8}, "root_mean_square_fermi_speed_1e6_m_per_s": 0.53, "states_of_both_spins_at_fermi_level_per_eV_per_atom": 0.32, "electron_phonon_coupling_lambda": 0.56, "transport_electron_phonon_coupling": 0.57, "phonon_energy_below_which_half_of_the_transport_coupling_lies_meV": 28, "phonon_energy_below_which_half_of_the_resistivity_at_77K_lies_meV": 22}, "ground_state": {"method": "r²SCAN", "program": "dft", "energy_above_hull_meV_per_atom": 37, "magnetic_order": "none"}, "notes_on_the_results": {"notes": ["In μΩ cm, the resistivity is 1207 times the transport coupling, λ_tr, over the square of the plasma energy in eV, times 0.83 for how fully 300 K excites the phonons, and times 0.96 for the rest: the current favours the states that scatter least, and the bands change within kT of the Fermi level. The rise with temperature and the value at 77 K are by Ziman's formula, which at 77 K lay 10 to 80% above the full Boltzmann equation in our tests.", "The wire is a square one along c, the best of three directions at right angles, whose walls scatter every electron diffusely. Wires in other directions may differ: in our two tests on cubic metals, they gave up to 7% more in NiAl, and about twice as much in ReO₃.", "The mean free path isn't scaled to the converged plasma energy, and its convergence with the mesh for the Fermi surface wasn't checked. With an eighth of the points on the mesh for the Fermi surface, the resistivity comes out within 1%, and the wire's differs by under 1%. The full mesh's density of states is within 3% of the converged one. The phonons' own mesh wasn't refined. The phonons were calculated directly at none of the wavevectors that would double the primitive cell, so an instability there could be missed."]}, "run_times": {"this_property": ["r²SCAN single point, 2 runs (9 atoms): 13 s (81 k-points) and 20 s (768 k-points) on 4 vCPUs (Intel Xeon Platinum 8259CL).", "r²SCAN relaxation (9 atoms, 320 k-points, 3 steps): 8 s on 4 vCPUs (AMD EPYC 9R45).", "r²SCAN DFPT electron–phonon coupling with its ground state, Boltzmann resistivity and Eliashberg equations (9 atoms, 6×6×6 k-mesh, 3×3×3 q-mesh, 18×18×18 fine k- and q-mesh): 15 min on 60 vCPUs (Intel Xeon).", "Together these used 15 vCPU-hours."]}}